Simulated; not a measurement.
{"formula": "Ni31Si12", "space_group": "P321", "property": "optical response and colour of a metal", "method": {"name": "r²SCAN", "program": "dft", "known_error": "In our tests on 21 metals, its reflectance near 633 nm missed the measured one by 4 percentage points in the median, but by 19 to 28 in copper, TiN and AuAl₂, and in an earlier test by 38 in VN."}, "notes": ["The spectrum is that of independent particles, without local fields or spin–orbit coupling. The free electrons' damping isn't calculated, but taken as 0.1 eV. The transitions between bands are smeared by 0.1 eV, and their lifetimes, which would smooth peaks and dips, are left out.", "A reflectance is a flat surface's at normal incidence, and the colour is that of its mirror reflection in daylight. They and ε are means over polarisations. The film is free-standing and has that mean ε, and the sunlight is AM1.5G. The sphere is far smaller than the wavelength, and a value for a range is a mean over photon energy.", "The lowest plasmon is taken as the first energy at which ε₁ rises through zero with an ε₂ under 2, or under 5 if that zero is sharp. The strongest peak of energy loss can lie far higher. Over 8 eV ε₁ often grazes zero, so the plasmon can be many eV wide, and another zero could have counted. Its energy hasn't been tested against measurement."], "values": {"unscreened_plasma_energy_of_free_electrons_eV": 1.95, "least_unscreened_plasma_energy_over_polarisations_eV": 1.79, "polarisation_of_plasmon_and_onset": "across c", "lowest_plasmon_eV": 19.79, "interband_onset_eV": null, "reflectance_percent": {"450 nm": 47, "550 nm": 54, "633 nm": 58, "650 nm": 59}, "permittivity_at_633_nm": {"ε1": -5.6, "ε2": 17}, "interband_ε2": {"0.5 eV": 97, "0.75 eV": 58, "1 eV": 41, "1.25 eV": 31, "1.5 eV": 24, "2 eV": 16, "3 eV": 9.3, "5 eV": 8.6}, "plasmonic_quality_−ε1/ε2_at_633_nm": 0.34, "colour_CIELAB": {"L*": 79, "a*": 0, "b*": 8, "C*": 8}, "sunlight_absorbed_by_an_opaque_piece_percent": 40, "daylight_through_a_10_nm_film_percent": 30, "width_of_hyperbolic_range_eV": 0.0, "absorption_of_a_small_sphere_in_water_um2_per_um3": {"400 to 700 nm": 21, "700 to 1350 nm": 5.2}, "mean_interband_ε2_from_800_to_2500_nm": 46}, "structure": {"cell": {"a": 6.596, "c": 12.156}, "sites": [["Ni", "1a", 0, 0, 0], ["Ni", "2c", 0, 0, 0.4028], ["Ni", "2d", "1/3", "2/3", 0.0669], ["Ni", "2d", "1/3", "2/3", 0.573], ["Ni", "6g", 0.0335, 0.3577, 0.1949], ["Ni", "6g", 0.0364, 0.7022, 0.6979], ["Ni", "6g", 0.0604, 0.6921, 0.9036], ["Ni", "6g", 0.0792, 0.4127, 0.4047], ["Si", "2c", 0, 0, 0.207], ["Si", "2d", "1/3", "2/3", 0.2734], ["Si", "2d", "1/3", "2/3", 0.7748], ["Si", "3e", 0.3509, 0, 0], ["Si", "3f", 0.682, 0, 0.5]], "relaxed_in": "r²SCAN", "starting_structure": "a measured one from the Crystallography Open Database"}, "ground_state": {"method": "r²SCAN", "program": "dft", "energy_above_hull_meV_per_atom": 2, "magnetic_order": "none"}, "notes_on_the_results": {"notes": ["The DFT code found the electrons' ground state again for the spectrum, with its own PAW datasets, at the structure that an earlier build had relaxed. The spectrum's ε₁ includes, at each photon energy, the part from the empty bands above those that are summed, and from the atoms' cores where their datasets allow that.", "The free electrons' plasma energy is 1.95 eV (2.0 across c and 1.8 along c). The plasmon is given for light polarised across c, where the crystal conducts best. That polarisation's ε₁ first rises through zero at 3.35 eV, but with an ε₂ of 8.1 that is too damped to count as a plasmon. The lowest zero that is sharp, or has little loss, is the plasmon at 19.79 eV.", "Up to 8 eV, the mean ε₂ of the transitions between bands has a local peak of 8.8 at 5.2 eV. For light polarised across c, the ε₂ of the transitions between bands is already over 1 at 0.3 eV, the lowest energy that is looked at, so no onset is given. A clear window, in which it stays under 1 just above the plasmon, is looked for only where the plasmon lies under 5 eV.", "At 633 nm, depending on the polarisation, it reflects 59% across c and 56% along c, a contrast of 3 points.", "Between 0.5 and 5 eV, a small sphere of it in water absorbs with its most prominent peak at 3.84 eV, where its cross-section for each volume is 41 μm² per μm³ and ε is 0.90 + 6.7i for the polarisation that absorbs most. The sphere's plasmon needs ε₁ near −3.5 and a small ε₂.", "From 7.26 eV to 8 eV, the highest that is looked at, ε₁ is negative for one polarisation and positive for another, and that is the widest of several such stretches. But to count as hyperbolic it has to be larger in size than ε₂ in both, and no such range is 0.05 eV wide. Within that stretch it comes nearest at 7.68 eV, where ε is 0.24 + 6.0i across c and −0.27 + 6.1i along c."]}, "run_times": {"this_property": ["r²SCAN single point with independent-particle optics (43 atoms, 196 k-points, 309 empty bands, k·p interpolation between the k-points): 4.0 min on 16 vCPUs (Intel Xeon)."]}}